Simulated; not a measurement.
{"formula": "I", "space_group": "Cmce", "property": "an insulator's band gap by Slater's half-occupation idea, a semilocal stand-in for GW", "method": {"name": "the DFT-1/2 method, starting from the crystal as relaxed in r²SCAN+rVV10", "program": "VASP 6.6.1; Quantum ESPRESSO 7.5 for the free atoms' tabulated potentials", "run_in": "PBEsol-1/2", "in_general": "Ferreira, Marques and Teles's method (2008) adds to PBEsol the change in an atom's potential on losing half an electron, cut off to give the widest gap. It is self-consistent, without spin–orbit coupling. Against Tran and Blaha's measured gaps (2017), ours average 0.3 eV too wide for 32 semiconductors (at worst 1.0), and too narrow for five wide-gap oxides (0.5), seven wide-gap halides (1.0), and copper(I) oxide and halides (0.9). Quantum ESPRESSO's atomic code gives that change in the potential, and VASP the levels. Our own scripts trim the change, add it to the PAW data, choose the shells and radii, and find the band edges.", "caveats": ["Its base functional and its rule for d shells were kept here partly because the alternatives overshot measured gaps further, and this crystal may have been among those compared."]}, "caution": "Some of these results are doubtful; see the notes after them.", "values": {"band_gap_in_PBEsol-1/2_in_eV": 0.93, "excess_of_the_least_direct_gap_over_the_band_gap_in_PBEsol-1/2_in_eV": 0.15}, "structure": {"cell": {"a": 7.337, "b": 4.545, "c": 9.757}, "sites": [["I", "8f", 0, 0.1622, 0.1207]], "relaxed_in": "r²SCAN+rVV10", "starting_structure": "a measured one from the Crystallography Open Database"}, "notes_on_the_results": {"notes": ["Band gap in PBEsol-1/2, by VASP, on the structure that r²SCAN+rVV10 gave: 0.93 eV, indirect, from Γ to a point near k = (1, 0.1, 0). The least direct gap is 1.09 eV, at Γ. Here k is in the reciprocal axes of the conventional cell.", "In plain PBEsol, the valence top's projection on the atoms' orbitals is 98% I p. A quarter of an electron was taken from I 5p, since its atoms are bonded to corrected atoms and share the hole with them.", "The radius was scanned on a coarser k-mesh, where plain PBEsol gives a gap of 0.89 eV. With I 5p's potential cut off at 1.73, 2.02 and 2.37 Å, the gap is 0.92, 0.93 and 0.84 eV, so 1.89 Å was taken, at the peak of a curve through those.", "With the correction, the projection is 100% I p at the valence top, and 92% I p at the conduction bottom. Both edges have much I p in them. The correction lowers all of a shell's orbitals alike, so the method is unreliable for such a gap.", "Band gap in r²SCAN+rVV10 itself, by our DFT code in the ground state: 1.14 eV, indirect, from Γ to a point near k = (1, 0.11, 0)."], "on_the_method": {"caveats": ["With the correction, the projection is 100% I p at the valence top, and 92% I p at the conduction bottom. Both edges have much I p in them. The correction lowers all of a shell's orbitals alike, so the method is unreliable for such a gap."]}}, "run_times": {"this_calculation": ["VASP, PBEsol-1/2 ground state and band-edge search, with the coarser runs that choose the correction (4 atoms, 60 k-points): 74 s on 16 vCPUs (AMD EPYC)."]}}